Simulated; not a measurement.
{"material": "amorphous B₁O₁.₀₉N₀.₂₇ on Ge", "family": "amorphous insulators on silicon, germanium and other cubic channels", "design": {"channel": "Ge", "host": "B", "guest": null, "share": 0.2, "nitrogen": 0.2}, "what": "one periodic stack of amorphous B₁O₁.₀₉N₀.₂₇ and Ge(001), with two interfaces", "formula": "B70Ge88N22O88", "method": "A stack is periodic, with two abrupt interfaces on Ge(001), and has no native oxide, interlayer, hydrogen or fixed charge. The insulator has just enough extra anions to take the electrons of the faces' cut bonds. The insulator was melted and quenched between the faces by the learned potential PET-MAD, with every mass set to 25 u, under restraints that keep the channel whole, its back bonds free of anions, the anions apart and the film unpolarised. Then r²SCAN relaxed it for up to about eight steps at one k-point, with the channel's inner planes held, and lined up the two sides by the potentials at their atoms. The insulator's edges are medians over 6 cells of the glass alone, which PET-MAD quenched and r²SCAN relaxed. They are from PBE0 with 1/ε∞ of exact exchange, in one snapshot of PET-MAD's zero-point and 300 K vibrations. The channel's edges are HSE06's at r²SCAN's lattice, with the valence edge raised as spin–orbit coupling raises r²SCAN's. The code is our DFT code, but for the channel's lattice and spin–orbit shift and the glass's ε∞, which are VASP's.", "check_against_measurements": {"summary": "This method failed its check, against internal photoemission from one group on 12 channels and photoemission from seven groups on silicon. Between channels, a change in the insulator's conduction edge over the channel's valence edge was 0.68 eV off (root mean square), where 0.5 was allowed and predicting no change gives 0.70. A change of insulator was 0.69 eV off for electrons, against 0.64, and 0.87 for holes, against 0.92. Without silica, both were about twice as far off as predicting no change. Against internal photoemission, the conduction edges of insulators other than silica lay 0.5 eV too low on silicon, on average, and 0.5 eV too high on germanium. Barriers for holes were 0.7 eV too high on average, and Al₂O₃'s and HfO₂'s on silicon 0.9 to 2.3 eV too high. Nine of the alloy channels weren't compared, SiGe among them. The channel's gap, which the barrier for electrons subtracts, is unchecked, as are the density, the permittivity and the bonds.", "properties": {}}, "caveats": ["The potential feels no long-range field, and it sets where the ions near the interface end up, and so the interface's dipole. Melting eight pairs again in r²SCAN moved their mean barriers by up to 0.7 eV, and the standard errors leave that out.", "A stack has a gap if r²SCAN gives it over 0.3 eV at its one k-point. The others are averaged in, and the mean is unsound if they are the majority.", "By our own rule, a cell is partly crystallised if its cations' strongest Bragg peak is over half a perfect crystal's. Glassy ones have 0.15 to 0.4 of it, and some lie between.", "The hybrid's gaps of these glasses can miss those of real films by about 2 eV either way. Silica's is 9.9 eV against a measured 8.9 (Afanas'ev and Stesmans, 2000)."], "this_stack": {"electron_barrier_ev": null, "hole_barrier_ev": null, "r2scan_gap_at_one_k_point_ev": 0.002}, "mean_of_all_stacks": {"electron_barrier_ev": null, "hole_barrier_ev": null, "percent_with_a_gap": 10.0}, "partly_crystallised": false, "strongest_bragg_peak_of_the_cations": 0.144, "mean_atom_of_the_channel_faces": {"bonds_to_insulator_anions": 1.812, "bonds_to_insulator_cations": 0.0, "bonds_along_the_face": 0.0, "share_with_under_four_bonds": 0.188}, "largest_force_left_ev_angstrom": 0.09, "quench_ps": 14.1, "structure_from_learned_potential": {"lattice_angstrom": [[11.361, 0.0, 0.0], [0.0, 11.361, 0.0], [0.0, 0.0, 33.895]], "sites_fractional": [["Ge", 0.0053, 0.9572, 0.4161], ["Ge", 0.2647, 0.2881, 0.4155], ["Ge", 0.0285, 0.5449, 0.4183], ["Ge", 0.2428, 0.7464, 0.4092], ["Ge", 0.4394, 0.9574, 0.4179], ["Ge", 0.7544, 0.2392, 0.4171], ["Ge", 0.4836, 0.4817, 0.4171], ["Ge", 0.7692, 0.7643, 0.438], ["Ge", 0.1214, 0.3912, 0.3757], ["Ge", 0.3685, 0.1286, 0.3793], ["Ge", 0.1216, 0.8616, 0.3662], ["Ge", 0.3822, 0.623, 0.3741], ["Ge", 0.624, 0.3669, 0.3769], ["Ge", 0.8865, 0.1128, 0.3791], ["Ge", 0.6243, 0.8633, 0.3849], ["Ge", 0.8644, 0.638, 0.3805], ["Ge", 0.0009, 0.2504, 0.337], ["Ge", 0.2497, 0.0026, 0.3345], ["Ge", 0.9875, 0.7391, 0.332], ["Ge", 0.2518, 0.5029, 0.3336], ["Ge", 0.4978, 0.2455, 0.3356], ["Ge", 0.7461, 0.9963, 0.3386], ["Ge", 0.5057, 0.7533, 0.3357], ["Ge", 0.7516, 0.4993, 0.3376], ["Ge", 0.125, 0.125, 0.2933], ["Ge", 0.375, 0.375, 0.2933], ["Ge", 0.125, 0.625, 0.2933], ["Ge", 0.375, 0.875, 0.2933], ["Ge", 0.625, 0.125, 0.2933], ["Ge", 0.875, 0.375, 0.2933], ["Ge", 0.625, 0.625, 0.2933], ["Ge", 0.875, 0.875, 0.2933], ["Ge", 0.0, 0.0, 0.2514], ["Ge", 0.25, 0.25, 0.2514], ["Ge", 0.0, 0.5, 0.2514], ["Ge", 0.25, 0.75, 0.2514], ["Ge", 0.5, 0.0, 0.2514], ["Ge", 0.75, 0.25, 0.2514], ["Ge", 0.5, 0.5, 0.2514], ["Ge", 0.75, 0.75, 0.2514], ["Ge", 0.125, 0.375, 0.2095], ["Ge", 0.375, 0.125, 0.2095], ["Ge", 0.125, 0.875, 0.2095], ["Ge", 0.375, 0.625, 0.2095], ["Ge", 0.625, 0.375, 0.2095], ["Ge", 0.875, 0.125, 0.2095], ["Ge", 0.625, 0.875, 0.2095], ["Ge", 0.875, 0.625, 0.2095], ["Ge", 0.0, 0.25, 0.1676], ["Ge", 0.25, 0.0, 0.1676], ["Ge", 0.0, 0.75, 0.1676], ["Ge", 0.25, 0.5, 0.1676], ["Ge", 0.5, 0.25, 0.1676], ["Ge", 0.75, 0.0, 0.1676], ["Ge", 0.5, 0.75, 0.1676], ["Ge", 0.75, 0.5, 0.1676], ["Ge", 0.125, 0.125, 0.1257], ["Ge", 0.375, 0.375, 0.1257], ["Ge", 0.125, 0.625, 0.1257], ["Ge", 0.375, 0.875, 0.1257], ["Ge", 0.625, 0.125, 0.1257], ["Ge", 0.875, 0.375, 0.1257], ["Ge", 0.625, 0.625, 0.1257], ["Ge", 0.875, 0.875, 0.1257], ["Ge", 0.0007, 0.0037, 0.0847], ["Ge", 0.2521, 0.2522, 0.0814], ["Ge", 0.9942, 0.5077, 0.0846], ["Ge", 0.2598, 0.7393, 0.0873], ["Ge", 0.5023, 0.0057, 0.0813], ["Ge", 0.756, 0.2435, 0.0825], ["Ge", 0.5038, 0.4972, 0.0824], ["Ge", 0.7499, 0.7487, 0.082], ["Ge", 0.1226, 0.3909, 0.0437], ["Ge", 0.3818, 0.1355, 0.0366], ["Ge", 0.1341, 0.8699, 0.0531], ["Ge", 0.3802, 0.6281, 0.0407], ["Ge", 0.6238, 0.3624, 0.0422], ["Ge", 0.8909, 0.1282, 0.0377], ["Ge", 0.6401, 0.8844, 0.0393], ["Ge", 0.8781, 0.629, 0.0387], ["Ge", 0.0014, 0.2813, 0.9967], ["Ge", 0.258, 0.9751, 0.0073], ["Ge", 0.0225, 0.7633, 0.0047], ["Ge", 0.2108, 0.5502, 0.001], ["Ge", 0.5072, 0.2625, 0.989], ["Ge", 0.8162, 0.9654, 0.9955], ["Ge", 0.4755, 0.788, 0.0027], ["Ge", 0.7734, 0.4671, 0.003], ["N", 0.8301, 0.4163, 0.7075], ["O", 0.1936, 0.6118, 0.711], ["O", 0.6316, 0.1603, 0.9793], ["O", 0.6878, 0.1634, 0.4572], ["O", 0.94, 0.1775, 0.8167], ["B", 0.8761, 0.7429, 0.5373], ["O", 0.4923, 0.7889, 0.9067], ["N", 0.1369, 0.6789, 0.9756], ["B", 0.0336, 0.2015, 0.8402], ["O", 0.3072, 0.3022, 0.5045], ["O", 0.0818, 0.5496, 0.7944], ["O", 0.1574, 0.983, 0.5562], ["O", 0.8092, 0.819, 0.5145], ["N", 0.5772, 0.5805, 0.6009], ["O", 0.4183, 0.6648, 0.8588], ["O", 0.5437, 0.0193, 0.9352], ["B", 0.6812, 0.5295, 0.9221], ["O", 0.8567, 0.3503, 0.4317], ["B", 0.5907, 0.1311, 0.7692], ["O", 0.0166, 0.5216, 0.6963], ["O", 0.0094, 0.6901, 0.8412], ["B", 0.0578, 0.2912, 0.9095], ["B", 0.2243, 0.9448, 0.4635], ["O", 0.1809, 0.1945, 0.7201], ["B", 0.6228, 0.5679, 0.5614], ["B", 0.805, 0.8517, 0.7161], ["O", 0.5829, 0.597, 0.5245], ["O", 0.225, 0.4611, 0.9543], ["O", 0.1687, 0.1523, 0.518], ["B", 0.096, 0.6516, 0.8161], ["O", 0.4866, 0.1812, 0.6952], ["N", 0.3753, 0.3829, 0.4411], ["B", 0.1976, 0.6206, 0.4769], ["B", 0.3704, 0.9497, 0.8225], ["O", 0.0712, 0.334, 0.5984], ["B", 0.4902, 0.7725, 0.8633], ["O", 0.1476, 0.002, 0.9702], ["B", 0.4227, 0.4627, 0.6982], ["O", 0.6682, 0.2082, 0.7846], ["B", 0.1185, 0.1261, 0.7452], ["O", 0.6632, 0.347, 0.836], ["B", 0.3331, 0.7192, 0.5818], ["O", 0.6221, 0.6265, 0.9087], ["B", 0.3767, 0.3769, 0.4842], ["O", 0.8101, 0.6875, 0.8578], ["B", 0.4034, 0.6091, 0.8246], ["O", 0.7674, 0.8523, 0.7537], ["O", 0.6656, 0.8507, 0.6146], ["B", 0.8949, 0.3998, 0.4663], ["N", 0.4033, 0.4816, 0.8171], ["B", 0.1856, 0.7018, 0.9353], ["B", 0.2321, 0.0495, 0.5305], ["N", 0.3036, 0.8831, 0.4333], ["O", 0.3456, 0.0851, 0.5509], ["N", 0.4714, 0.8937, 0.8402], ["B", 0.2942, 0.7587, 0.7968], ["O", 0.1708, 0.6124, 0.9077], ["N", 0.4067, 0.0299, 0.621], ["B", 0.3248, 0.8801, 0.9371], ["O", 0.4501, 0.4474, 0.5061], ["O", 0.7103, 0.5233, 0.9603], ["B", 0.9402, 0.432, 0.687], ["O", 0.1781, 0.4022, 0.717], ["O", 0.2775, 0.9829, 0.4957], ["B", 0.3989, 0.3704, 0.8391], ["O", 0.6578, 0.5551, 0.8366], ["B", 0.1306, 0.5105, 0.7082], ["N", 0.9541, 0.8884, 0.9768], ["O", 0.8497, 0.025, 0.7805], ["O", 0.949, 0.4816, 0.5715], ["O", 0.8548, 0.3662, 0.5022], ["B", 0.5358, 0.2883, 0.6882], ["O", 0.1886, 0.7223, 0.8112], ["O", 0.5545, 0.5571, 0.4567], ["O", 0.1767, 0.0413, 0.7661], ["O", 0.1712, 0.5475, 0.509], ["O", 0.7801, 0.1765, 0.5211], ["B", 0.7275, 0.3934, 0.6817], ["N", 0.4321, 0.4564, 0.7396], ["O", 0.1662, 0.2889, 0.6584], ["B", 0.0576, 0.0825, 0.8933], ["O", 0.2954, 0.264, 0.9335], ["O", 0.2424, 0.8004, 0.9227], ["N", 0.1484, 0.642, 0.439], ["O", 0.9456, 0.4172, 0.7668], ["O", 0.514, 0.9815, 0.6818], ["B", 0.6379, 0.0665, 0.9545], ["O", 0.1488, 0.1971, 0.8267], ["B", 0.4428, 0.0548, 0.9173], ["B", 0.8578, 0.8656, 0.6637], ["O", 0.105, 0.9598, 0.4566], ["B", 0.8492, 0.5352, 0.5576], ["B", 0.542, 0.0761, 0.704], ["O", 0.5473, 0.7006, 0.9675], ["O", 0.7374, 0.3987, 0.7726], ["O", 0.8867, 0.8712, 0.4324], ["N", 0.7449, 0.8272, 0.6793], ["B", 0.2269, 0.9341, 0.763], ["B", 0.1761, 0.8876, 0.5784], ["B", 0.4097, 0.9899, 0.6592], ["B", 0.4157, 0.4645, 0.7763], ["N", 0.7336, 0.5109, 0.5715], ["N", 0.1317, 0.3916, 0.8993], ["O", 0.4029, 0.2751, 0.8147], ["O", 0.3476, 0.9811, 0.9159], ["B", 0.1947, 0.3322, 0.9387], ["O", 0.5686, 0.7164, 0.656], ["O", 0.3829, 0.6795, 0.7912], ["B", 0.2794, 0.8582, 0.6988], ["O", 0.1476, 0.0359, 0.8706], ["B", 0.3754, 0.0582, 0.5862], ["B", 0.9727, 0.3663, 0.5778], ["N", 0.0843, 0.2698, 0.9516], ["N", 0.7151, 0.4527, 0.6465], ["B", 0.9745, 0.4934, 0.7957], ["N", 0.0165, 0.2022, 0.8831], ["B", 0.5284, 0.5339, 0.4957], ["O", 0.3084, 0.9584, 0.6796], ["B", 0.1724, 0.2952, 0.6988], ["B", 0.6788, 0.4519, 0.8553], ["B", 0.0708, 0.3274, 0.6381], ["O", 0.0936, 0.8608, 0.6076], ["B", 0.0394, 0.9686, 0.9564], ["O", 0.3884, 0.3601, 0.8792], ["N", 0.879, 0.8818, 0.6223], ["B", 0.6824, 0.5066, 0.6132], ["O", 0.707, 0.4441, 0.8949], ["O", 0.9748, 0.4883, 0.4637], ["B", 0.7653, 0.9257, 0.5266], ["N", 0.3275, 0.0736, 0.8302], ["O", 0.0037, 0.0165, 0.9216], ["B", 0.3754, 0.2631, 0.9036], ["O", 0.4437, 0.1651, 0.8998], ["B", 0.6921, 0.6673, 0.8485], ["O", 0.9557, 0.7865, 0.5634], ["O", 0.9042, 0.2774, 0.5628], ["O", 0.8625, 0.627, 0.5307], ["O", 0.2972, 0.6793, 0.4922], ["B", 0.2182, 0.2273, 0.4929], ["B", 0.2984, 0.6405, 0.6938], ["B", 0.8454, 0.2744, 0.5283], ["O", 0.8823, 0.374, 0.9823], ["B", 0.9791, 0.8461, 0.5981], ["N", 0.303, 0.8863, 0.793], ["O", 0.2704, 0.8162, 0.5719], ["B", 0.2646, 0.6114, 0.5258], ["O", 0.3726, 0.5568, 0.6791], ["B", 0.7678, 0.8958, 0.6007], ["B", 0.6888, 0.3194, 0.7978], ["N", 0.6138, 0.7629, 0.845], ["O", 0.9166, 0.8826, 0.6996], ["O", 0.3252, 0.7542, 0.6861], ["O", 0.465, 0.3765, 0.6742], ["O", 0.9999, 0.1399, 0.7506], ["O", 0.6524, 0.3048, 0.6947], ["N", 0.3589, 0.8755, 0.9795], ["B", 0.6535, 0.7984, 0.6523], ["B", 0.8343, 0.4082, 0.7493], ["O", 0.1797, 0.2271, 0.4539], ["O", 0.3087, 0.6148, 0.5622], ["O", 0.7649, 0.955, 0.5652], ["O", 0.6722, 0.947, 0.8077], ["O", 0.4187, 0.7279, 0.6088], ["B", 0.9299, 0.112, 0.7822], ["B", 0.5936, 0.8755, 0.8281], ["B", 0.5529, 0.7087, 0.9275], ["B", 0.2103, 0.102, 0.8426], ["B", 0.7631, 0.9414, 0.7815], ["B", 0.1679, 0.4967, 0.9174], ["O", 0.6186, 0.0698, 0.7352], ["O", 0.2068, 0.8622, 0.7311], ["O", 0.7418, 0.0045, 0.9516], ["O", 0.9676, 0.3543, 0.6578], ["B", 0.7287, 0.1142, 0.4918], ["O", 0.8945, 0.5237, 0.8244], ["B", 0.405, 0.1555, 0.8114], ["O", 0.4828, 0.1067, 0.7852], ["B", 0.5162, 0.6705, 0.6222], ["B", 0.904, 0.6325, 0.8423], ["O", 0.7192, 0.9949, 0.4968]]}, "structure_after_r2scan": {"lattice_angstrom": [[11.361, 0.0, 0.0], [0.0, 11.361, 0.0], [0.0, 0.0, 33.895]], "sites_fractional": [["Ge", 0.0078, 0.9585, 0.4179], ["Ge", 0.266, 0.2882, 0.4196], ["Ge", 0.0262, 0.5458, 0.4185], ["Ge", 0.2413, 0.745, 0.4096], ["Ge", 0.4407, 0.9496, 0.4155], ["Ge", 0.7553, 0.2433, 0.4169], ["Ge", 0.4824, 0.4845, 0.4172], ["Ge", 0.7748, 0.7696, 0.4453], ["Ge", 0.1212, 0.3876, 0.3774], ["Ge", 0.3675, 0.1295, 0.3801], ["Ge", 0.1197, 0.8628, 0.3668], ["Ge", 0.3802, 0.6236, 0.374], ["Ge", 0.6236, 0.3695, 0.3773], ["Ge", 0.8854, 0.1122, 0.3801], ["Ge", 0.6313, 0.8553, 0.3845], ["Ge", 0.861, 0.6404, 0.3808], ["Ge", 0.0004, 0.2493, 0.3375], ["Ge", 0.25, 0.0018, 0.3348], ["Ge", 0.9865, 0.738, 0.3325], ["Ge", 0.2496, 0.5007, 0.3344], ["Ge", 0.4978, 0.2457, 0.336], ["Ge", 0.7454, 0.9946, 0.3387], ["Ge", 0.5044, 0.754, 0.3355], ["Ge", 0.7526, 0.5005, 0.3374], ["Ge", 0.125, 0.125, 0.2933], ["Ge", 0.375, 0.375, 0.2933], ["Ge", 0.125, 0.625, 0.2933], ["Ge", 0.375, 0.875, 0.2933], ["Ge", 0.625, 0.125, 0.2933], ["Ge", 0.875, 0.375, 0.2933], ["Ge", 0.625, 0.625, 0.2933], ["Ge", 0.875, 0.875, 0.2933], ["Ge", 0.0, 0.0, 0.2514], ["Ge", 0.25, 0.25, 0.2514], ["Ge", 0.0, 0.5, 0.2514], ["Ge", 0.25, 0.75, 0.2514], ["Ge", 0.5, 0.0, 0.2514], ["Ge", 0.75, 0.25, 0.2514], ["Ge", 0.5, 0.5, 0.2514], ["Ge", 0.75, 0.75, 0.2514], ["Ge", 0.125, 0.375, 0.2095], ["Ge", 0.375, 0.125, 0.2095], ["Ge", 0.125, 0.875, 0.2095], ["Ge", 0.375, 0.625, 0.2095], ["Ge", 0.625, 0.375, 0.2095], ["Ge", 0.875, 0.125, 0.2095], ["Ge", 0.625, 0.875, 0.2095], ["Ge", 0.875, 0.625, 0.2095], ["Ge", 0.0, 0.25, 0.1676], ["Ge", 0.25, 0.0, 0.1676], ["Ge", 0.0, 0.75, 0.1676], ["Ge", 0.25, 0.5, 0.1676], ["Ge", 0.5, 0.25, 0.1676], ["Ge", 0.75, 0.0, 0.1676], ["Ge", 0.5, 0.75, 0.1676], ["Ge", 0.75, 0.5, 0.1676], ["Ge", 0.125, 0.125, 0.1257], ["Ge", 0.375, 0.375, 0.1257], ["Ge", 0.125, 0.625, 0.1257], ["Ge", 0.375, 0.875, 0.1257], ["Ge", 0.625, 0.125, 0.1257], ["Ge", 0.875, 0.375, 0.1257], ["Ge", 0.625, 0.625, 0.1257], ["Ge", 0.875, 0.875, 0.1257], ["Ge", 0.9973, 0.006, 0.0851], ["Ge", 0.249, 0.2544, 0.0823], ["Ge", 0.994, 0.5068, 0.0851], ["Ge", 0.2587, 0.74, 0.0877], ["Ge", 0.5025, 0.0039, 0.0819], ["Ge", 0.7528, 0.2456, 0.0814], ["Ge", 0.5005, 0.4987, 0.0819], ["Ge", 0.7468, 0.7491, 0.0829], ["Ge", 0.1195, 0.3894, 0.0434], ["Ge", 0.3682, 0.1261, 0.0386], ["Ge", 0.1285, 0.8679, 0.0545], ["Ge", 0.3741, 0.6273, 0.0401], ["Ge", 0.6237, 0.3717, 0.0397], ["Ge", 0.8853, 0.1269, 0.0369], ["Ge", 0.6334, 0.88, 0.0393], ["Ge", 0.8751, 0.6286, 0.0401], ["Ge", 0.9965, 0.2803, 0.9978], ["Ge", 0.2495, 0.9666, 0.0072], ["Ge", 0.0163, 0.762, 0.0071], ["Ge", 0.2046, 0.5474, 0.0004], ["Ge", 0.502, 0.2441, 0.9954], ["Ge", 0.8041, 0.9632, 0.9966], ["Ge", 0.469, 0.7851, 0.0027], ["Ge", 0.774, 0.4764, 0.0], ["N", 0.7975, 0.3948, 0.7057], ["O", 0.1693, 0.578, 0.7201], ["O", 0.614, 0.1411, 0.9802], ["O", 0.6856, 0.1717, 0.4573], ["O", 0.8912, 0.1724, 0.8239], ["B", 0.8675, 0.7527, 0.5387], ["O", 0.4578, 0.77, 0.9077], ["N", 0.1265, 0.676, 0.9772], ["B", 0.9908, 0.1973, 0.844], ["O", 0.3336, 0.2906, 0.5065], ["O", 0.0403, 0.5062, 0.7933], ["O", 0.1597, 0.9672, 0.5563], ["O", 0.8031, 0.828, 0.5141], ["N", 0.5587, 0.5714, 0.598], ["O", 0.3906, 0.6384, 0.8592], ["O", 0.5345, 0.0117, 0.9303], ["B", 0.6917, 0.5457, 0.9183], ["O", 0.8596, 0.3532, 0.4312], ["B", 0.5287, 0.1317, 0.7747], ["O", 0.9876, 0.4972, 0.7063], ["O", 0.9739, 0.6922, 0.8189], ["B", 0.0447, 0.2955, 0.9112], ["B", 0.2291, 0.9436, 0.4641], ["O", 0.1254, 0.1588, 0.7231], ["B", 0.6173, 0.5756, 0.5602], ["B", 0.7612, 0.8635, 0.7161], ["O", 0.5842, 0.609, 0.5229], ["O", 0.2241, 0.4653, 0.9533], ["O", 0.193, 0.1451, 0.5233], ["B", 0.063, 0.6193, 0.8061], ["O", 0.4514, 0.178, 0.6909], ["N", 0.3783, 0.3847, 0.4427], ["B", 0.1968, 0.6123, 0.4763], ["B", 0.3096, 0.9271, 0.8234], ["O", 0.0647, 0.3405, 0.6009], ["B", 0.4495, 0.751, 0.8643], ["O", 0.1398, 0.9977, 0.9707], ["B", 0.388, 0.4494, 0.6935], ["O", 0.5815, 0.2003, 0.8028], ["B", 0.06, 0.0971, 0.7492], ["O", 0.6752, 0.3526, 0.8353], ["B", 0.3018, 0.6992, 0.5851], ["O", 0.6151, 0.6328, 0.9073], ["B", 0.3902, 0.3741, 0.4855], ["O", 0.7721, 0.7133, 0.8349], ["B", 0.3811, 0.5907, 0.8228], ["O", 0.7174, 0.8642, 0.7531], ["O", 0.6376, 0.8365, 0.6132], ["B", 0.8899, 0.4058, 0.4661], ["N", 0.3769, 0.4647, 0.8127], ["B", 0.1689, 0.7009, 0.9364], ["B", 0.2435, 0.0329, 0.5339], ["N", 0.3061, 0.8806, 0.4334], ["O", 0.3554, 0.05, 0.5567], ["N", 0.4149, 0.8742, 0.8409], ["B", 0.2634, 0.7288, 0.7964], ["O", 0.1499, 0.6136, 0.9086], ["N", 0.381, 0.9942, 0.6294], ["B", 0.3153, 0.8738, 0.9366], ["O", 0.462, 0.4492, 0.5062], ["O", 0.7337, 0.5436, 0.9558], ["B", 0.9113, 0.4197, 0.6891], ["O", 0.1429, 0.367, 0.7235], ["O", 0.2847, 0.9735, 0.4968], ["B", 0.3622, 0.3555, 0.8356], ["O", 0.6283, 0.5564, 0.8344], ["B", 0.1023, 0.4788, 0.7169], ["N", 0.9459, 0.8881, 0.9809], ["O", 0.7842, 0.0325, 0.7897], ["O", 0.9454, 0.4881, 0.5712], ["O", 0.845, 0.3725, 0.5015], ["B", 0.5055, 0.2807, 0.6813], ["O", 0.1751, 0.6532, 0.806], ["O", 0.5518, 0.567, 0.4556], ["O", 0.108, 0.0044, 0.7695], ["O", 0.1806, 0.5217, 0.5038], ["O", 0.8037, 0.1695, 0.5168], ["B", 0.7029, 0.3773, 0.6771], ["N", 0.401, 0.4398, 0.7348], ["O", 0.1258, 0.2646, 0.6629], ["B", 0.0219, 0.0914, 0.8999], ["O", 0.2922, 0.2666, 0.9344], ["O", 0.2255, 0.7994, 0.9242], ["N", 0.1479, 0.6398, 0.4389], ["O", 0.8974, 0.3743, 0.7681], ["O", 0.4714, 0.9739, 0.6948], ["B", 0.6238, 0.051, 0.9532], ["O", 0.1004, 0.1782, 0.8277], ["B", 0.4298, 0.049, 0.9147], ["B", 0.8194, 0.8782, 0.665], ["O", 0.1104, 0.9631, 0.4575], ["B", 0.8473, 0.545, 0.5576], ["B", 0.502, 0.0811, 0.7082], ["O", 0.5449, 0.7014, 0.9674], ["O", 0.6925, 0.3305, 0.7645], ["O", 0.8931, 0.8705, 0.4361], ["N", 0.7089, 0.8289, 0.6792], ["B", 0.1658, 0.9014, 0.7656], ["B", 0.1515, 0.8812, 0.583], ["B", 0.3738, 0.9671, 0.669], ["B", 0.3845, 0.4497, 0.7715], ["N", 0.7306, 0.5253, 0.5713], ["N", 0.1255, 0.3906, 0.9001], ["O", 0.3335, 0.2574, 0.8148], ["O", 0.3348, 0.9758, 0.9155], ["B", 0.1902, 0.3347, 0.9386], ["O", 0.5455, 0.7004, 0.6552], ["O", 0.37, 0.6736, 0.7921], ["B", 0.2279, 0.8326, 0.7012], ["O", 0.1011, 0.03, 0.8767], ["B", 0.3684, 0.024, 0.5934], ["B", 0.9718, 0.3732, 0.5776], ["N", 0.0796, 0.276, 0.953], ["N", 0.6967, 0.4466, 0.6431], ["B", 0.9261, 0.4711, 0.7886], ["N", 0.9871, 0.2105, 0.8872], ["B", 0.5315, 0.5421, 0.4948], ["O", 0.2704, 0.9359, 0.6878], ["B", 0.129, 0.2633, 0.7035], ["B", 0.6777, 0.4604, 0.852], ["B", 0.0477, 0.3231, 0.6399], ["O", 0.0619, 0.8896, 0.6115], ["B", 0.0253, 0.9733, 0.9614], ["O", 0.374, 0.3516, 0.8759], ["N", 0.8445, 0.8928, 0.6238], ["B", 0.6688, 0.506, 0.61], ["O", 0.7246, 0.4666, 0.89], ["O", 0.968, 0.4963, 0.4642], ["B", 0.7472, 0.9296, 0.5265], ["N", 0.2721, 0.0511, 0.8308], ["O", 0.9751, 0.0404, 0.9326], ["B", 0.3629, 0.2587, 0.9017], ["O", 0.4278, 0.1585, 0.8975], ["B", 0.6573, 0.6732, 0.8383], ["O", 0.9341, 0.7986, 0.5675], ["O", 0.9091, 0.2826, 0.5606], ["O", 0.8631, 0.6366, 0.5306], ["O", 0.2817, 0.6805, 0.4959], ["B", 0.2389, 0.2193, 0.4975], ["B", 0.2533, 0.6157, 0.6942], ["B", 0.8515, 0.2762, 0.5261], ["O", 0.8713, 0.3656, 0.9841], ["B", 0.9504, 0.8648, 0.6016], ["N", 0.2431, 0.856, 0.7963], ["O", 0.2172, 0.7811, 0.5824], ["B", 0.2552, 0.5964, 0.5258], ["O", 0.3263, 0.5386, 0.6755], ["B", 0.7357, 0.8928, 0.6007], ["B", 0.6526, 0.2964, 0.8006], ["N", 0.5687, 0.7594, 0.8437], ["O", 0.8721, 0.9032, 0.7016], ["O", 0.2639, 0.7306, 0.6837], ["O", 0.4396, 0.3726, 0.668], ["O", 0.9456, 0.1258, 0.7573], ["O", 0.6242, 0.2883, 0.6848], ["N", 0.3524, 0.8721, 0.9791], ["B", 0.6253, 0.7876, 0.6513], ["B", 0.7926, 0.3668, 0.7467], ["O", 0.1901, 0.2247, 0.4595], ["O", 0.2869, 0.596, 0.5632], ["O", 0.7294, 0.9514, 0.5649], ["O", 0.6049, 0.9446, 0.8056], ["O", 0.3961, 0.7144, 0.6084], ["B", 0.8761, 0.1075, 0.7893], ["B", 0.5375, 0.8699, 0.8271], ["B", 0.5382, 0.7039, 0.9272], ["B", 0.1586, 0.0851, 0.8452], ["B", 0.7044, 0.9466, 0.7824], ["B", 0.1587, 0.4978, 0.9169], ["O", 0.578, 0.0974, 0.7399], ["O", 0.1537, 0.8306, 0.7331], ["O", 0.7274, 0.9894, 0.952], ["O", 0.9421, 0.3624, 0.6553], ["B", 0.7317, 0.1169, 0.4902], ["O", 0.8383, 0.5394, 0.8045], ["B", 0.3412, 0.1379, 0.8102], ["O", 0.4165, 0.0937, 0.7823], ["B", 0.4953, 0.6576, 0.6205], ["B", 0.8615, 0.6491, 0.8196], ["O", 0.7065, 0.0004, 0.4962]]}, "definitions": "The barrier for holes is the channel's valence edge less the insulator's, and that for electrons is the insulator's conduction edge less the channel's. By our own rule, the glass's valence edge passes over one filled level for every 20 anions, which in oxides usually puts it 0.2 to 0.7 eV under the highest, and with nitrogen can put it further. Its conduction edge passes over up to as many empty levels that are spread over fewer than ten atoms.", "notes_on_the_results": {"why_null": "Most of this design's stacks have no gap, so charge can cross their interfaces and pin the line-up. The mean barriers are left null, as are those of each stack with no gap."}, "run_times": ["r²SCAN and HSE06 on the channel's crystal in our DFT code (8 atoms): 44 s on 16 vCPUs (Intel Xeon).", "melt, quench and vibrations of the glass with PET-MAD, 6 runs (137 atoms): 1,628 to 3,449 s each on 4 vCPUs (AMD EPYC, Intel Xeon).", "r²SCAN relaxation of the glass in our DFT code, 6 runs (137 atoms): 357 to 791 s each on 16 vCPUs (AMD EPYC, Intel Xeon).", "levels of the glass in our DFT code, once with HSE06 and twice with dielectric-dependent PBE0, 6 runs (137 atoms): 206 to 301 s each on 16 vCPUs (AMD EPYC).", "melt and quench of the insulator on the channel with PET-MAD, 10 runs (268 atoms): 1,277 to 1,952 s each on 16 vCPUs (AMD EPYC).", "r²SCAN relaxation of the stack in our DFT code, 10 runs (268 atoms): 380 to 915 s each on 16 vCPUs (AMD EPYC, Intel Xeon)."]}